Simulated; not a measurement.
{"formula": "BaCa2F6", "space_group": "C2/m", "property": "effective masses", "method": {"name": "r²SCAN without spin–orbit coupling or phonons, as the bare bands' conductivity masses, averaged over each edge's carriers at 300 K", "program": "The DFT code and BoltzTraP2 26.3.1", "known_error": "We have no test on bands as narrow as its holes', whose masses depend strongly on the functional, and whose real carriers often hop as small polarons, while in our tests the electrons' masses of 12 semiconductors were 8% off HSE06's."}, "notes": ["A carrier's mass is the harmonic mean over directions.", "The distance to the next band is the least at one k-point, among the states within 0.1 eV of the edge.", "Values are capped at 50 mₑ. A heavier mass is only rough, and the interpolation's noise can make it far too light.", "The remaining notes are on the crystal's structure and ground state.", "The gap of a halide in r²SCAN is typically 25 to 35% too narrow, by our tests."], "structure": {"cell": {"a": 11.56, "b": 4.328, "c": 7.961, "beta": 119.57}, "sites": [["Ba", "2a", 0, 0, 0], ["Ca", "4i", 0.1757, 0, 0.6037], ["F", "4i", 0.0165, 0, 0.6836], ["F", "4i", 0.2668, 0, 0.3993], ["F", "4i", 0.3519, 0, 0.8931]], "relaxed_in": "r²SCAN", "starting_structure": "a calculated one from the Alexandria database"}, "values": {"electron_mass_mₑ": 0.62, "electron_masses_by_direction_mₑ": {"at 2° from a": 0.6, "along b": 0.62, "at 2° from the normal to the ab plane": 0.64}, "electron_density_of_states_mass_mₑ": 0.62, "effective_density_of_conduction_states_at_300_K_per_cm3": 1.2e+19, "conduction_bottom_at": "Γ", "distance_to_the_next_conduction_band_eV": 1.71, "hole_mass_mₑ": 11, "hole_masses_by_direction_mₑ": {"along b": 4.0, "at 11° from the normal to the bc plane": "over 50", "at 11° from c": "over 50"}, "hole_density_of_states_mass_mₑ": 12, "effective_density_of_valence_states_at_300_K_per_cm3": 1e+21, "valence_top_at": "Γ", "distance_to_the_next_valence_band_eV": 0.05}, "ground_state": {"method": "r²SCAN", "program": "dft", "energy_above_hull_meV_per_atom": 98, "magnetic_order": "none"}, "notes_on_the_results": {"notes": ["Holes, whose edge lies at Γ: 4.04 mₑ along b, 52 at 11° from the normal to the bc plane and 110 at 11° from c, with a harmonic mean of 10.9. Their density-of-states mass, with all bands and valleys, is 11.8 mₑ. At the edge's own wavevector, the next band lies 0.13 eV lower. Among the states within 0.1 eV of the edge, that vertical distance falls to about 0.05 eV."]}, "run_times": {"this_property": ["r²SCAN single point with band energies (9 atoms, 60 k-points, bands at 85 k-points): 14 s on 4 vCPUs (AMD EPYC).", "r²SCAN single point with band energies, 4 runs (9 atoms, 60 k-points): from 8 s (bands at 148 k-points) to 14 s (bands at 320 k-points) on 16 vCPUs (AMD EPYC), summing to 41 s.", "BoltzTraP2, band interpolation and Boltzmann transport (9 atoms, 8 bands, 498 irreducible k-points): 11 s on 4 vCPUs (AMD EPYC).", "Together these used 13 vCPU-minutes."]}}